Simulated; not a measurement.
{"formula": "Ag2ZnGeS4", "space_group": "Pmn2_1", "property": "dielectric response", "method": {"name": "r²SCAN perturbation theory, at 0 K", "program": "dft", "known_error": "In our tests against measurements, in r²SCAN, electronic permittivities over 5, in transition metals' compounds, were typically 16% too high (12 crystals), and static ones under 20 in those compounds were 13% off (10, mostly measured at room temperature)."}, "notes": ["In our tests on crystals that have gaps under 1.5 eV and no Pb or Bi, the electronic permittivity was up to 40% off.", "The indices and the reflectance, at normal incidence, hold well below the gap and above the vibrations, and the polarisability is by Clausius and Mossotti's relation. A single permittivity is a mean over directions, and the single index and the reflectance follow from the mean electronic permittivity. The principal indices are listed lowest first, and the birefringence is their spread.", "Tensors have x along a and y in the plane of a and b, and a Born tensor is that of the atom at its site's listed position, with a row for each direction of the field. An element's sites are numbered in the structure's order.", "The listed frequencies are harmonic, at Γ and transverse, with each degenerate set given once. Stability away from Γ wasn't calculated.", "The static permittivity is for a cell that keeps its shape, so it leaves out any part from a piezoelectric strain.", "The remaining notes are on the crystal's structure and ground state.", "r²SCAN puts Cu's and Ag's filled d levels too high, so such a compound's gap is typically 0.6 to 1.1 eV too narrow, and can close."], "caution": "Some of these results are doubtful; see the notes after them.", "structure": {"cell": {"a": 7.454, "b": 7.086, "c": 6.503}, "sites": [["Ag", "4b", 0.242, 0.1668, 0], ["Zn", "2a", 0, 0.3572, 0.4791], ["Ge", "2a", 0, 0.6607, 0.9846], ["S", "2a", 0, 0.3774, 0.8408], ["S", "2a", 0, 0.6516, 0.3269], ["S", "4b", 0.2446, 0.823, 0.8866]], "relaxed_in": "r²SCAN", "starting_structure": "a calculated one from the Alexandria database"}, "values": {"static_permittivity": 8.95, "electronic_permittivity": 6.32, "ionic_permittivity": 2.63, "refractive_index": 2.51, "principal_refractive_indices": [2.45, 2.529, 2.56], "birefringence": 0.11, "reflectance_below_the_gap": 0.186, "electronic_polarisability_Å3_per_formula_unit": 26.2, "static_permittivity_tensor": [[9.23, 0, 0], [0, 8.41, 0], [0, 0, 9.21]], "electronic_permittivity_tensor": [[6.0, 0, 0], [0, 6.39, 0], [0, 0, 6.56]], "born_charges_e": [{"site": "Ag", "mean": 1.02, "tensor": [[0.87, -0.03, -0.03], [0, 1.14, -0.06], [0, 0.03, 1.05]]}, {"site": "Zn", "mean": 2.1, "tensor": [[2.3, 0, 0], [0, 1.75, 0.14], [0, -0.24, 2.23]]}, {"site": "Ge", "mean": 2.88, "tensor": [[2.98, 0, 0], [0, 2.57, 0.04], [0, 0.05, 3.08]]}, {"site": "S1", "mean": -1.74, "tensor": [[-1.0, 0, 0], [0, -2.14, -0.7], [0, -0.55, -2.08]]}, {"site": "S2", "mean": -1.74, "tensor": [[-1.08, 0, 0], [0, -1.49, 0.38], [0, 0.44, -2.65]]}, {"site": "S3", "mean": -1.77, "tensor": [[-2.47, -0.24, 0.14], [-0.22, -1.49, 0.27], [0.22, 0.18, -1.34]]}], "infrared_active_frequencies_cm-1": [41, 47, 47, 48, 57, 64, 71, 89, 96, 97, 110, 138, 151, 152, 157, 170, 192, 227, 229, 245, 260, 264, 268, 273, 290, 293, 302, 305, 350, 355, 359, 374, 379, 385, 392], "permittivity_that_each_adds": [0.0, 0.0, 0.0, 0.0, 0.0, 0.0, 0.01, 0.0, 0.0, 0.0, 0.16, 0.09, 0.03, 0.45, 0.14, 0.01, 0.09, 0.0, 0.27, 0.0, 0.25, 0.01, 0.02, 0.17, 0.1, 0.0, 0.01, 0.11, 0.27, 0.0, 0.0, 0.11, 0.07, 0.14, 0.12], "other_optical_frequencies_cm-1": [32, 49, 62, 72, 152, 172, 233, 240, 275, 359], "highest_polar_longitudinal_frequency_cm-1": 408}, "ground_state": {"method": "r²SCAN", "program": "dft", "energy_above_hull_meV_per_atom": 13, "magnetic_order": "none"}, "notes_on_the_results": {"notes": ["The k-mesh may be coarse for the vibrations. It wasn't refined further, since a small error in their forces would change the static permittivity by under 4%.", "The least direct gap is only 1.20 eV in r²SCAN, whose gaps are usually too narrow, so the electronic permittivity and the figures that grow with it may be too large. In our tests r²SCAN's ε∞ was 7% above measurement in GaAs, but 29% in Cu₂O, whose band edge has d states.", "Of the 2.63 that the ions add to the mean permittivity, 0.45 comes from the vibration at 152 cm⁻¹ (kinetic energy 38% S, 37% Zn, 13% Ge and 12% Ag), 0.27 from that at 350 cm⁻¹ (70% S and 30% Ge) and 0.27 from that at 229 cm⁻¹ (83% S). The lowest vibration that adds 0.1 or more is at 110 cm⁻¹ (53% Ag, 26% Zn and 16% S), and adds 0.16. The polar vibrations' mean frequency, weighted by what each adds and taken over inverse squares, is 199 cm⁻¹. That leaves out those under 110 cm⁻¹, which together add only 0.03.", "The lowest optical vibration's kinetic energy is 89% Ag and 11% S, and the highest one's 69% S and 31% Ge.", "The remaining notes are on the crystal's structure and ground state.", "The crystal lies 13 meV per atom above another structure of this formula, one from the Materials Project in space group I-4."]}, "run_times": {"this_property": ["r²SCAN DFPT Γ-point phonons, permittivity and Born charges with their ground state (16 atoms, 72 k-points, 294-point k-mesh for the density and further k-points of its own for the field's response): 3.1 min on 16 vCPUs (AMD EPYC)."]}}